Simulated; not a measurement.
{"formula": "Sb2Se3", "space_group": "Pnma", "property": "a calculation that gave no result", "of": "the electronic and static permittivities, Born charges and optical vibrations at Γ", "method": {"name": "the dielectric response, starting from the crystal as relaxed in HSE06", "program": "our DFT code", "in_general": "Perturbation theory gives the electronic permittivity and Born charges, without dispersion corrections. Where it can't take the ground state's functional, the crystal is relaxed in another. Harmonic vibrations give the ions' part. Against measurements, r²SCAN's electronic permittivity was typically 5% off (HSE06's 2%), at worst 31% high or 66% low, and the top frequency 3%. Across 120 crystals, r²SCAN's static permittivity was typically 4% off below 20, and 21% above. Our DFT code gives the electrons' response and force constants. A repeat uses VASP. Our own scripts take slopes where VASP gives only forces or Berry phases, impose symmetry and sum rules, find the modes, and apply Gonze and Lee's formulas."}, "notes": ["Its times may leave out other runs that it had begun."], "structure": {"cell": {"a": 12.605, "b": 3.975, "c": 11.766}, "sites": [["Sb", "4c", 0.0405, 0.25, 0.1712], ["Sb", "4c", 0.3629, 0.25, 0.9645], ["Se", "4c", 0.0481, 0.25, 0.6264], ["Se", "4c", 0.2027, 0.25, 0.312], ["Se", "4c", 0.3713, 0.25, 0.554]], "relaxed_in": "HSE06", "starting_structure": "a measured one from the Crystallography Open Database"}, "notes_on_the_results": {"notes": ["It was stopped before it finished."]}, "run_times": {"this_calculation": ["Our DFT code, HSE06 DFPT Γ-point phonons with their ground state (20 atoms, 6 k-points): 33 min on 16 vCPUs (AMD EPYC).", "Our DFT code, r²SCAN DFPT Γ-point phonons with their ground state, 2 runs (20 atoms): 3.0 min (6 k-points) and 19 min (40 k-points) on 16 vCPUs (AMD EPYC).", "Our DFT code, HSE06 single point (20 atoms, 20 k-points): 4.7 min on 16 vCPUs (AMD EPYC).", "Our DFT code, HSE06 DFPT permittivity and Born charges with their ground state, unfinished (20 atoms, 20 k-points): 5.0 h on 16 vCPUs (AMD EPYC).", "Together these used 96 vCPU-hours."]}}